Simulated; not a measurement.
{"formula": "LiInMo3O8", "space_group": "P3m1", "property": "relaxed structure and formation energy", "method": {"name": "r²SCAN", "program": "dft", "known_error": "On oxides and halides in our tests, it missed measured formation enthalpies by 0.07 eV per atom and volumes by 1% on average. Its competing phases and elements may have used any of our builds. Put on one zero, their energies agreed within 0.13 meV per atom in nine of ten, but about one magnetic run in fifty ended in another state."}, "notes": ["A learned potential took the relaxation's first steps, and DFT finished it. No distortion of lower symmetry was looked for, except any that an order of spins or orbitals brings, so the crystal may be unstable against one.", "The hull is built from a list of measured and predicted phases of these elements, in the same method. Most of those were relaxed by a learned potential and then loosely by DFT, which in a few left the potential's cell as it was.", "In our tests the cohesive energies of 22 transition metals missed by 0.4 eV per atom on average, and a compound carries its elements' errors in proportion.", "A label such as O1 counts that element's sites, in the structure's order.", "The formation energy is relative to bcc Li, tetragonal In, bcc Mo and O₂ molecules.", "Our list of phases has no other structure of this formula, so none was compared.", "The gap in r²SCAN is typically 20 to 30% too narrow, by our tests."], "values": {"formation_energy_eV_per_atom": -2.129, "energy_above_hull_meV_per_atom": 0, "cohesive_energy_eV_per_atom": 5.48, "band_gap_eV": 1.73, "gap_is_direct": true, "least_direct_gap_eV": 1.73, "density_g_per_cm3": 6.24, "volume_Å3_per_atom": 11.01, "magnetic_order": "none", "dimensions_of_bonding": 3, "is_polar": true, "nearest_neighbours_Å": {"Li–O": 1.81, "Mo–O": 1.96, "In–O": 2.15}, "neighbours": {"Li": "4 O (1 at 1.81 and 3 at 1.93 Å) [LiO₄, with angles of 90 and 125°]", "In": "6 O (3 at 2.15 and 3 at 2.19 Å) [InO₆ octahedron, angles 82 to 95°]", "Mo": "6 O at 1.96 to 2.10 Å and 2 Mo at 2.52 Å [MoO₆ octahedron, angles 78 to 101°]", "O1": "1 Li at 1.81 Å and 3 Mo at 2.10 Å", "O2": "3 Mo at 2.02 Å", "O3": "1 Li at 1.93 Å, 2 Mo at 2.07 Å and 1 In at 2.15 Å", "O4": "2 Mo at 1.96 Å (80° apart) and 1 In at 2.19 Å"}, "shortest_distances_of_other_pairs_Å": {"Li–Mo": 2.91, "Li–In": 3.32, "In–Mo": 3.75}, "lowest_mixture_of_other_formulas": [{"formula": "MoO2", "space_group": "P2_1/c", "share_of_atoms": 0.558, "formation_energy_eV_per_atom": -2.11, "structure_is_from": "the Materials Project"}, {"formula": "Li5Mo3O8", "space_group": "R3m", "share_of_atoms": 0.205, "formation_energy_eV_per_atom": -2.209, "structure_is_from": "our own calculations"}, {"formula": "In2O3", "space_group": "Ia-3", "share_of_atoms": 0.192, "formation_energy_eV_per_atom": -1.851, "structure_is_from": "the Materials Project"}, {"formula": "Li2MoO4", "space_group": "R-3", "share_of_atoms": 0.045, "formation_energy_eV_per_atom": -2.323, "structure_is_from": "the Materials Project"}], "energy_above_that_mixture_meV_per_atom": -39}, "structure": {"cell": {"a": 5.737, "c": 5.02}, "sites": [["Li", "1a", 0, 0, 0], ["In", "1b", "1/3", "2/3", 0.0331], ["Mo", "3d", 0.813, 0.187, 0.555], ["O", "1a", 0, 0, 0.3604], ["O", "1c", "2/3", "1/3", 0.8352], ["O", "3d", 0.1587, 0.8413, 0.7795], ["O", "3d", 0.5007, 0.4993, 0.3174]], "relaxed_in": "r²SCAN", "before_relaxation": {"source": "a calculated one from the Materials Project", "space_group": "P3m1", "cell": {"a": 5.848, "c": 5.091}, "sites": [["Li", "1a", 0, 0, 0], ["In", "1b", "1/3", "2/3", 0.0309], ["Mo", "3d", 0.8135, 0.1865, 0.5534], ["O", "1a", 0, 0, 0.3614], ["O", "1c", "2/3", "1/3", 0.8347], ["O", "3d", 0.1587, 0.8413, 0.7782], ["O", "3d", 0.5001, 0.4999, 0.3155]]}}, "notes_on_the_results": {"notes": ["Through its 4 O, Li shares edges with 3 Mo, and corners with 3 In and 3 Mo. Through its 6 O, In shares corners with 3 Li and 12 Mo. Through its 6 O, Mo shares edges with 1 Li and 4 Mo, and corners with 1 Li and 4 In.", "The relaxed crystal is itself among the listed phases, one from the Materials Project, and the Materials Project or the COD lists a sample in its space group.", "No moments survive from a start with parallel spins.", "The band gap is direct, at M."]}, "run_times": {"relaxation_and_ground_state": ["r²SCAN single point, 2 runs (13 atoms): 14 s (80 k-points, spin-polarised) and 22 s (384 k-points) on 4 vCPUs (Intel Xeon).", "r²SCAN relaxation (13 atoms, 80 k-points, 7 steps): 14 s on 4 vCPUs (Intel Xeon).", "r²SCAN single point with band energies, 3 runs (13 atoms, 80 k-points): from 8 s (bands at 15 k-points) to 17 s (bands at 78 k-points) on 4 vCPUs (Intel Xeon), summing to 34 s.", "Together these used 5.6 vCPU-minutes."]}}